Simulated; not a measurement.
{"formula": "Zr", "space_group": "P6_3/mmc", "property": "relaxed structure and ground state", "method": {"name": "LAK", "program": "VASP 6.6.1", "in_general": "The crystal is relaxed with density functional theory in VASP, a plane-wave PAW code, using LAK, a meta-GGA functional, with spin. DFT starts from a learned potential's guess (PET-MAD or PET-OMat) where that lies near the starting structure, and from the starting structure too where the guess goes far. A few collinear magnetic orders are tried wherever a moment survives, and the relaxation keeps the starting symmetry unless such an order lowers it. All this is at 0 K, for perfectly ordered crystals, without zero-point energy, spin–orbit coupling, a Hubbard U or long-range dispersion forces. VASP gives the energies, forces and stresses, and our own optimiser moves the atoms and the cell, with the stress corrected for the finite cutoff."}, "values": {"volume_Å3_per_atom": 24.93, "density_g_per_cm3": 6.08, "formation_energy_eV_per_atom": 0.0, "band_gap_eV": 0.0, "magnetic_order": "none"}, "structure": {"cell": {"a": 3.315, "c": 5.239}, "sites": [["Zr", "2c", "1/3", "2/3", 0.25]], "relaxed_in": "LAK", "starting_structure": "a measured one from the Crystallography Open Database", "before_relaxation": {"space_group": "P6_3/mmc", "cell": {"a": 3.232, "c": 5.147}, "sites": [["Zr", "2c", "1/3", "2/3", 0.25]]}}, "measured": ["Measured at an unlisted temperature: a = 3.232 Å and c = 5.147 Å (Wyckoff, Crystal Structures, volume 1, 1963; COD 9008523). The relaxed volume is 7.1% larger."], "notes_on_the_results": {"notes": ["Relaxed Zr: space group P6_3/mmc, 2 atoms in the primitive cell, 24.93 Å³ per atom, 6.08 g/cm³", "Neighbours: Zr has 12 Zr (6 at 3.24 and 6 at 3.32 Å) [anticuboctahedron].", "Formation energy: 0.000 eV per atom, from hcp Zr (space group P6_3/mmc).", "Magnetism: no moments. No lower state came from starting with parallel spins.", "Band gap (LAK): none, so it is a metal. The density of states at the Fermi level, averaged over about 0.1 eV, is 0.69 per eV per atom."]}, "run_times": {"this_calculation": ["VASP, LAK single point, 3 runs (2 atoms, light settings): from 18 s (144 k-points, spin-polarised) to 72 s (1,008 k-points, spin-polarised) on 4 vCPUs (AMD EPYC), summing to 2.0 min.", "The learned potential PET-OMat, finite-difference Hessian to precondition DFT's relaxation, 2 runs (2 atoms): 12 to 13 s each on 4 vCPUs (AMD EPYC).", "VASP, LAK relaxation (2 atoms, 1,152 k-points, 4 steps): 2.5 min on 4 vCPUs (AMD EPYC).", "VASP, LAK relaxation (2 atoms, 2,560 k-points, 3 steps): 65 s on 16 vCPUs (AMD EPYC).", "VASP, LAK single point with band energies (2 atoms, 1,152 k-points, bands at 188 k-points): 99 s on 4 vCPUs (AMD EPYC).", "Together these used 44 vCPU-minutes."]}}